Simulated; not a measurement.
{"formula": "Cu2BeSiS4", "space_group": "I-42m", "property": "orbital make-up of the electronic states", "method": {"name": "r²SCAN, with Löwdin's projections of the states", "program": "our DFT code", "known_error": "In our tests on 61 crystals, our DFT code and VASP agreed within 0.05 eV on a centre and 1 point on a share nine times in ten, but another choice of orbitals often changes a share by 10 to 60% of itself, and typically moves a centre by 0.1 eV, or by 0.3 for an early metal's d and 0.7 for a metal's p."}, "notes": ["Our DFT code projects the states on free atoms' orbitals, made orthogonal by Löwdin's method, and our own script averages over energy, so counts and shares are approximate.", "A shell's centre is the mean energy of the middle 80% of its filled states, over all its element's atoms, and its marks are the means around their 10% and 90% points. Its count includes its share of the bonds, so a formally empty shell has one too.", "Energies are from the valence-band top, and states are counted down to −12 eV, or −17 for Si 3p and S 3p. A shell may have gaps between its marks, so its centre is a mean and needn't be a level. Weight in a distant band can pull a mark far out, and the centre too.", "The shares of the highest filled and the lowest empty state are means over any states that are degenerate with them. Those within 0.3 eV can differ, since a flatter band nearby can outweigh that state.", "The remaining notes are on the crystal's structure and ground state.", "r²SCAN puts Cu's and Ag's filled d levels too high, so such a compound's gap is typically 0.6 to 1.1 eV too narrow, and can close."], "caution": "Some of these results are doubtful; see the notes after them.", "structure": {"cell": {"a": 5.006, "c": 10.598}, "sites": [["Cu", "4d", 0, 0.5, 0.25], ["Be", "2a", 0, 0, 0], ["Si", "2b", 0, 0, 0.5], ["S", "8i", 0.2493, 0.2493, 0.1158]], "relaxed_in": "r²SCAN", "starting_structure": "a calculated one, made by putting other elements into a structure from the Materials Project or the Crystallography Open Database and relaxing it with the learned potential PET-OMat"}, "values": {"filled_shells": {"Cu 3d": {"electrons_per_atom": 9.8, "centre_eV": -2.02, "lower_mark_eV": -4.2, "upper_mark_eV": -0.8}, "Si 3p": {"electrons_per_atom": 2.2, "centre_eV": null, "lower_mark_eV": null, "upper_mark_eV": -3.1}, "S 3p": {"electrons_per_atom": 4.7, "centre_eV": -4.61, "lower_mark_eV": -7.1, "upper_mark_eV": -1.2}}, "shares_within_0.3_eV_of_the_valence_band_top_percent": {"Cu 3d": 48, "S 3p": 48, "Si 3p": 1, "the rest": 3}, "shares_within_0.3_eV_of_the_conduction_band_bottom_percent": {"Si 3p": 18, "S 3p": 15, "Cu 3d": 4, "the rest": 63}, "shares_of_the_highest_filled_state_percent": {"S 3p": 51, "Cu 3d": 47, "the rest": 2}, "shares_of_the_lowest_empty_state_percent": {"Si 3p": 37, "S 3p": 3, "the rest": 60}}, "ground_state": {"method": "r²SCAN", "program": "our DFT code", "energy_above_hull_meV_per_atom": 35, "magnetic_order": "none"}, "notes_on_the_results": {"notes": ["Part of Si 3p lies far down, among the s bands, which pull its lower mark down to −14.5 eV, and can pull its centre too, which comes out at −7.93 eV, so neither is given as a value.", "The rest of the states lies in shells that aren't named, such as most elements' outer s, or in no orbital, as between the atoms. At the conduction-band bottom it is so large that the named shells are a poor description. Most metals' empty p shells aren't projected on, so their neighbours' counts and shares take in part of that weight.", "The remaining notes are on the crystal's structure and ground state.", "The crystal lies 35 meV per atom above another structure of this formula, one from our own calculations in space group I-4."]}, "run_times": {"this_property": ["Our DFT code, r²SCAN single point with density of states (8 atoms, 6×6×6 k-mesh, 12×12×12 k-mesh for the density of states): 9 s on 16 vCPUs (AMD EPYC)."]}}